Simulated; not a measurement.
{"formula": "CaZn2P2", "space_group": "P-3m1", "property": "the gap and the moments in a hybrid functional", "method": {"name": "a hybrid functional, starting from the crystal as relaxed in r²SCAN", "program": "dft", "settings": {"hybrid": "r2SCAN0"}, "run_in": "r²SCAN0", "as_run": ["The DFT code calculated the crystal as relaxed in r²SCAN, with no atom moved, in r²SCAN0, which has 25% exact exchange at every range, with the rest of exchange and correlation from r²SCAN."], "in_general": "Bands and any moments are made self-consistent in the hybrid from the ground state's magnetic order, with atoms held and without spin–orbit coupling. The less a crystal screens, the more exact exchange it needs. In our tests against 125 nonmagnetic solids' measured gaps, HSE06 was mostly nearer where PBE0 gave under 5 eV, which averaged 0.5 too wide. PBE0 was nearer above. Beyond 6.5 eV both fell short. The DFT code gives the levels and the moments, and our own scripts find the band edges among them."}, "notes": ["The DFT code calculated the crystal as relaxed in r²SCAN, with no atom moved, in r²SCAN0, which has 25% exact exchange at every range, with the rest of exchange and correlation from r²SCAN."], "structure": {"cell": {"a": 4.013, "c": 6.812}, "sites": [["Ca", "1a", 0, 0, 0], ["Zn", "2d", "1/3", "2/3", 0.3668], ["P", "2d", "1/3", "2/3", 0.7367]], "relaxed_in": "r²SCAN", "starting_structure": "a measured one from the Crystallography Open Database"}, "values": {"band_gap_by_r²SCAN0_in_eV": 2.35}, "notes_on_the_results": {"notes": ["Band gap (r²SCAN0): 2.35 eV, indirect, from Γ to M. The least direct gap is 2.81 eV, at Γ. r²SCAN's own gap is 1.12 eV, and its least direct gap is 1.43 eV."]}, "run_times": {"this_calculation": ["r²SCAN0 single point with band energies (5 atoms, 196 k-points, bands at 3 k-points): 10 s on 16 vCPUs (AMD EPYC)."]}}